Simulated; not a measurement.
{"formula": "Bi4(P2S6)3", "space_group": "P2_1/c", "property": "Bader charges", "method": {"name": "r²SCAN+rVV10, with Bader's analysis of the density", "program": "our DFT code", "known_error": "In our tests on over 100 crystals, our DFT code's and VASP's mean charges of an element differed by 0.01 e in the median, and by about 0.3 e at most, in perchlorates, where our DFT code's match a calculation with all the electrons."}, "notes": ["Sites are numbered by element in the order of the structure's list, and are given only where an element's atoms differ by 0.05 e or more.", "A Bader charge is not an oxidation state: in a salt it's usually smaller, and in an alloy it also counts how the atoms share the space.", "Our own script averages the atoms' charges, and gives any maximum of the density on a bond between two like atoms of a non-metal or metalloid to those atoms.", "The values leave out spin–orbit coupling.", "The remaining notes are on the crystal's structure and ground state.", "Without spin–orbit coupling, the gap in r²SCAN+rVV10 of a compound of Pb, Bi or Po can be far wider than the real one, as it is in PbTe and Bi₂Te₃.", "With spin–orbit coupling a gap in r²SCAN+rVV10 is usually too narrow, so it needn't be nearer the real one than the gap without."], "caution": "The crystal's structure or ground state is in some doubt; see the notes after the results.", "values": {"mean_charges_e": {"Bi": 1.43, "P": 1.3, "S": -0.75}, "charges_of_unlike_sites_e": {"S1": -0.68, "S2": -0.71, "S3": -0.81, "S4": -0.74, "S5": -0.74, "S6": -0.81, "S7": -0.77, "S8": -0.76, "S9": -0.72}, "mean_basin_volumes_Å3": {"Bi": 21.7, "P": 10.9, "S": 28.4}}, "structure": {"cell": {"a": 9.164, "b": 7.197, "c": 21.93, "beta": 112.74}, "sites": [["Bi", "4e", 0.0757, 0.0786, 0.3349], ["Bi", "4e", 0.3899, 0.1952, 0.6488], ["P", "4e", 0.0735, 0.0554, 0.1436], ["P", "4e", 0.2496, 0.671, 0.6866], ["P", "4e", 0.4229, 0.5639, 0.9521], ["S", "4e", 0.1205, 0.1465, 0.0655], ["S", "4e", 0.1422, 0.0585, 0.8792], ["S", "4e", 0.1456, 0.2506, 0.7172], ["S", "4e", 0.1667, 0.6331, 0.1136], ["S", "4e", 0.2055, 0.5869, 0.9554], ["S", "4e", 0.225, 0.7388, 0.2694], ["S", "4e", 0.424, 0.1171, 0.3813], ["S", "4e", 0.4644, 0.5605, 0.7017], ["S", "4e", 0.4739, 0.1889, 0.0514]], "relaxed_in": "r²SCAN+rVV10", "starting_structure": "a guess, made by putting other elements into another crystal's structure, and relaxing or resizing it with learned potentials"}, "ground_state": {"method": "r²SCAN+rVV10", "program": "our DFT code", "energy_above_hull_meV_per_atom": 0, "magnetic_order": "none"}, "notes_on_the_results": {"notes": ["The remaining notes are on the crystal's structure and ground state.", "The ground state's band edges weren't searched for again with spin–orbit coupling, so its gap with that may be too wide."]}, "run_times": {"this_property": ["Our DFT code, r²SCAN+rVV10 single point with Bader charges (56 atoms, 32 k-points): 65 s on 16 vCPUs (AMD EPYC)."]}}